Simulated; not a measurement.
{"formula": "K2Fe2O(AsO4)2", "space_group": "Pnma", "property": "relaxed structure and formation energy", "method": {"name": "r²SCAN+U (U = 2.5 eV on Fe)", "program": "dft", "known_error": "On oxides and halides with a U in our tests, it missed measured formation enthalpies by 0.03 eV per atom and volumes by 1% on average. Its competing phases and elements may have used any of our builds. Put on one zero, their energies agreed within 0.13 meV per atom in nine of ten, but about one magnetic run in fifty ended in another state."}, "notes": ["A learned potential took the relaxation's first steps, and DFT finished it. No distortion of lower symmetry was looked for, except any that an order of spins or orbitals brings, so the crystal may be unstable against one.", "The hull is built from a list of measured and predicted phases of these elements, in the same method. Most of those were relaxed by a learned potential and then loosely by DFT, which in a few left the potential's cell as it was.", "The energies of the metals with a U, and of O₂, F₂ and Cl₂, each have a shift that is fitted to measured formation enthalpies.", "A label such as K1 counts that element's sites, in the structure's order.", "The formation energy is relative to bcc K, Fe's fitted energy, black As (not its usual form) and O₂'s fitted energy.", "Our list of phases has no other structure of this formula, so none was compared.", "A non-collinear magnetic order, of which none was calculated, may be lower.", "In our tests on oxides, the gap in r²SCAN with a U missed measured ones by 0.5 eV on average, and was about as often too wide as too narrow.", "r²SCAN+U can choose the wrong magnetic order, or give one to a crystal that really has none."], "values": {"formation_energy_eV_per_atom": -1.768, "energy_above_hull_meV_per_atom": 0, "band_gap_eV": 1.95, "gap_is_direct": true, "least_direct_gap_eV": 1.95, "density_g_per_cm3": 3.64, "volume_Å3_per_atom": 14.73, "magnetic_order": "antiferromagnetic", "kind_of_order_is_decided_in_this_method": true, "net_moment_μB_per_formula_unit": 0.0, "dimensions_of_bonding": 3, "is_polar": false, "nearest_neighbours_Å": {"As–O": 1.64, "Fe–O": 1.92, "K–O": 2.53}, "neighbours": {"K1": "7 O at 2.79 to 3.14 Å [2 more O at 3.73 Å]", "K2": "8 O at 2.53 to 2.99 Å [2 more O at 3.57 Å]", "Fe1": "6 O (2 at 1.94 and 4 at 2.04 Å) [FeO₆ octahedron, angles 83 to 97°]", "Fe2": "6 O (4 at 1.92 to 1.98 and 2 at 2.27 Å) [FeO₆ octahedron, uneven bonds, angles 78 to 101°]", "As1 and As2": "4 O at 1.64 to 1.73 Å [AsO₄ tetrahedron, angles 106 to 113°]", "O1": "1 As at 1.68 Å, 1 Fe at 1.93 Å (As–O–Fe 135°) and 1 K at 2.90 Å", "O2": "1 As at 1.73 Å and 2 Fe at 2.04 Å", "O3": "1 As at 1.64 Å and 3 K (1 at 2.53 and 2 at 3.09 Å)", "O4": "1 As at 1.66 Å and 4 K (1 at 2.79, 1 at 2.80 and 2 at 2.99 Å)", "O5": "3 Fe (1 at 1.92 and 2 at 1.94 Å) and 1 K at 3.14 Å", "O6": "1 As at 1.71 Å, 1 Fe at 1.98 Å (As–O–Fe 129°) and 2 K at 2.87 and 3.05 Å", "O7": "1 As at 1.72 Å, 2 Fe at 2.04 and 2.27 Å and 1 K at 2.83 Å"}, "shortest_distances_of_other_pairs_Å": {"Fe–Fe": 2.89, "K–As": 3.24, "K–Fe": 3.7, "K–K": 3.95}, "lowest_mixture_of_other_formulas": [{"formula": "KFeAs2O7", "space_group": "P-1", "share_of_atoms": 0.419, "formation_energy_eV_per_atom": -1.678, "structure_is_from": "the Materials Project"}, {"formula": "K5As3O10", "space_group": "P2_12_12_1", "share_of_atoms": 0.343, "formation_energy_eV_per_atom": -1.878, "structure_is_from": "the Materials Project"}, {"formula": "Fe2O3", "space_group": "R-3c", "share_of_atoms": 0.238, "formation_energy_eV_per_atom": -1.703, "structure_is_from": "the Materials Project"}], "energy_above_that_mixture_meV_per_atom": -15}, "structure": {"cell": {"a": 8.55, "b": 5.772, "c": 17.908}, "sites": [["K", "4c", 0.0436, 0.25, 0.2337], ["K", "4c", 0.0959, 0.25, 0.6315], ["Fe", "4a", 0, 0, 0], ["Fe", "4c", 0.2146, 0.25, 0.4326], ["As", "4c", 0.183, 0.25, 0.8518], ["As", "4c", 0.3244, 0.25, 0.0592], ["O", "4c", 0.0075, 0.25, 0.4754], ["O", "4c", 0.0448, 0.25, 0.9226], ["O", "4c", 0.0852, 0.25, 0.7728], ["O", "4c", 0.322, 0.25, 0.1518], ["O", "4c", 0.4391, 0.25, 0.4341], ["O", "8d", 0.1984, 0.5128, 0.3616], ["O", "8d", 0.2328, 0.0076, 0.0249]], "relaxed_in": "r²SCAN+U (U = 2.5 eV on Fe)", "before_relaxation": {"source": "a calculated one from the Materials Project", "space_group": "Pnma", "cell": {"a": 8.672, "b": 5.843, "c": 18.261}, "sites": [["K", "4c", 0.0442, 0.25, 0.2345], ["K", "4c", 0.0996, 0.25, 0.633], ["Fe", "4a", 0, 0, 0], ["Fe", "4c", 0.215, 0.25, 0.4341], ["As", "4c", 0.1822, 0.25, 0.8523], ["As", "4c", 0.3234, 0.25, 0.0585], ["O", "4c", 0.008, 0.25, 0.4751], ["O", "4c", 0.0421, 0.25, 0.9227], ["O", "4c", 0.0856, 0.25, 0.7729], ["O", "4c", 0.318, 0.25, 0.1508], ["O", "4c", 0.4418, 0.25, 0.434], ["O", "8d", 0.1991, 0.5099, 0.3617], ["O", "8d", 0.2324, 0.0045, 0.024]]}}, "notes_on_the_results": {"notes": ["Through its 6 O, Fe1 shares edges with 4 Fe, and corners with 4 As. Through its 6 O, Fe2 shares edges with 2 Fe, and corners with 5 As. Through its 4 O, As1 shares corners with 4 Fe. Through its 4 O, As2 shares corners with 5 Fe. That count leaves out K.", "The relaxed crystal is itself among the listed phases, one from the Materials Project, and the Materials Project or the COD lists a sample in its space group.", "Occupations of the d shells' natural orbitals, out of 1 for each spin, with U = 2.5 eV on Fe: Fe1, majority 1.00 × 3, 0.99 × 2 and minority 0.29, 0.22, 0.10, 0.09, 0.08; Fe2, majority 1.00 × 2, 0.99 × 3 and minority 0.26, 0.19, 0.12, 0.11, 0.08.", "The band gap is direct, at the zone-boundary point k = (0.5, 0, 0). The conduction bands are as low at Γ, to within 0.01 eV. Here k is in the reciprocal axes of the conventional cell."]}, "run_times": {"relaxation_and_ground_state": ["The learned potential PET-OMat, first guess at the structure, which DFT may not use (60 atoms): 13 s on 4 vCPUs (AMD EPYC).", "r²SCAN+U single point, 35 runs (spin-polarised): from 11 s (60 atoms, 12 k-points, light settings) to 2.7 min (120 atoms, 8 k-points, light settings) on 16 vCPUs, summing to 25 min.", "r²SCAN+U single point (60 atoms, 12 k-points, light settings): 41 s on 4 vCPUs (Intel Xeon).", "r²SCAN+U relaxation, 3 runs (60 atoms, 12 k-points, spin-polarised, 6 steps): 25 to 73 s each on 16 vCPUs, summing to 2.2 min.", "r²SCAN+U single point with band energies, 2 runs (60 atoms, 60 k-points, spin-polarised): 70 s (bands at 12 k-points) and 2.9 min (bands at 27 k-points) on 16 vCPUs (Intel Xeon).", "Together these used 8.4 vCPU-hours."]}}